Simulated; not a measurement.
{"formula": "Ni2PtCu3", "space_group": "R-3m", "property": "Bader charges", "method": {"name": "r²SCAN, with Bader's analysis of the density", "program": "our DFT code", "known_error": "In our tests on over 100 crystals, our DFT code's and VASP's mean charges of an element differed by 0.01 e in the median, and by about 0.3 e at most, in perchlorates, where our DFT code's match a calculation with all the electrons."}, "notes": ["Sites are numbered by element in the order of the structure's list, and are given only where an element's atoms differ by 0.05 e or more.", "A Bader charge is not an oxidation state: in a salt it's usually smaller, and in an alloy it also counts how the atoms share the space.", "Our own script averages the atoms' charges, and gives any maximum of the density on a bond between two like atoms of a non-metal or metalloid to those atoms.", "Electrons between the atoms, as in an electride, count as an atom's unless the density has a maximum there.", "The values leave out spin–orbit coupling.", "The remaining notes are on the crystal's structure and ground state.", "r²SCAN can give a metal moments that are too large, or that the real one lacks, and can choose the wrong order."], "caution": "The crystal's structure or ground state is in some doubt; see the notes after the results.", "values": {"mean_charges_e": {"Ni": 0.09, "Pt": -0.7, "Cu": 0.17}, "charges_of_unlike_sites_e": {"Ni1": 0.03, "Ni2": 0.11}, "mean_basin_volumes_Å3": {"Ni": 11.1, "Pt": 17.1, "Cu": 10.7}}, "structure": {"cell": {"a": 5.115, "c": 18.914}, "sites": [["Ni", "3a", 0, 0, 0], ["Ni", "9e", 0.5, 0, 0], ["Pt", "6c", 0, 0, 0.2237], ["Cu", "18h", 0.1658, 0.8342, 0.5578]], "relaxed_in": "r²SCAN", "starting_structure": "a calculated one from the Alexandria database"}, "ground_state": {"method": "r²SCAN", "program": "our DFT code", "energy_above_hull_meV_per_atom": 64, "magnetic_order": "ferromagnetic", "kind_of_order_is_decided_in_this_method": false}, "notes_on_the_results": {"notes": ["The remaining notes are on the crystal's structure and ground state.", "The magnetic order is undecided, since the lowest states are too close to rank with confidence."]}, "run_times": {"this_property": ["Our DFT code, r²SCAN single point with Bader charges (12 atoms, 784 k-points, spin-polarised): 49 s on 16 vCPUs (AMD EPYC)."]}}